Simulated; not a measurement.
{"material": "Sr₀.₅Pb₀.₅HfO₃/PbZrO₃ on PbZrO₃(001)", "family": "junctions of perovskite oxides", "design": {"substrate": "PbZrO3", "face": "001", "first": "Sr0.5Pb0.5HfO3", "second": "PbZrO3"}, "junction": "Sr₀.₅Pb₀.₅HfO₃/PbZrO₃ on PbZrO₃(001)", "structure": "perovskite", "substrate": "PbZrO₃", "face": "(001)", "method": {"program": "dft", "version": "0.2.0 for most permittivities and relaxations of superlattices", "settings": "PAW at 520 eV. Each layer is relaxed in r²SCAN as a strained bulk crystal. Its band edges are those of a dielectric-dependent hybrid, which is PBE0 with its share of exact exchange set once to the inverse of the layer's electronic permittivity in r²SCAN. r²SCAN adds the shifts from a finer k-mesh and from spin–orbit coupling. The potentials at the atoms of an r²SCAN superlattice line up the two layers, whose middles are held while the interfaces relax, and the barriers are the mean of its two interfaces'."}, "check_against_measurements": {"summary": "The barrier for holes was compared with five measured junctions (Schafranek et al., 2011; Treske et al., 2015; Baniecki et al., 2017; Kim et al., 2019; Hoffmann et al., 2026), which are too few for a verdict. Two of the five are photoemission values that their authors think 0.3 and 0.4 eV too small, and two more junctions were left out since laboratories disagree. Its mean error was 0.58 eV in a value, more than the measured values' mean size of 0.34 eV, and 0.43 eV in a change between two junctions, which beats predicting no change (0.73 eV) only through one of the five. Two barriers calculated as 1.1 eV were measured as 0.16 and 0.30 eV, and one calculated as −0.54 eV as 0.15 eV. HSE06, which hadn't been chosen beforehand, did better on the same five, with 0.37 eV in a value and 0.16 eV in a change. The barrier for electrons did worse than predicting no change, with a mean error of 1.2 eV on six junctions, whose values were derived from valence offsets and gaps, or from tunnelling fits that their authors call underestimates (Kim et al., 2017 and 2019; Cho et al., 2021). Alloys and the gaps are unchecked.", "properties": {"barrier for holes": {"bar": "missed, with too few cases, an error in a change of 0.43 eV, against a bar of 0.35 and 0.73 for predicting no change, and an error in a value of 0.58 eV, against a bar of 0.17", "least_change_taken_as_resolved": "0.75 eV"}}, "failed": {"barrier for electrons": "an error in a change of 0.83 eV, against a bar of 0.13 and 0.27 for predicting no change"}}, "warnings": "An alloy is one small ordered cell, the interfaces are undoped, and the atoms don't vibrate. Whether a layer could be grown, or would relax its strain, separate or take another structure, is untested. Each bulk layer keeps a centre of inversion, so a ferroelectric is calculated unpolarised. The superlattice's free planes can polarise. In five junctions with a titanate, barring their moves in the plane changed the r²SCAN line-up by up to 0.05 eV. Relaxed in the DFT code's r²SCAN, eleven alloys' lattice constants lay from 0.1% below to 0.8% above the interpolated ones, so an alloy's strains can be out by that much. Two B cations in equal amounts are in rock-salt order, whose gap may be far from a random alloy's. The layers share an AO plane at one interface and a BO₂ plane at the other, and the barriers are the mean of the two. Those planes leave no charge even where the cations' valences differ, so any electron gas is left out.", "definitions": "The barrier for electrons is the second layer's conduction edge less the first's, and that for holes is the first's valence edge less the second's. Of the four methods, the last is the result, and the only one that the check against measurements speaks of. The substrate only sets the lattice in the plane. Strain is positive under tension, against a lattice that in an alloy is interpolated linearly between calculated ones.", "barriers_from_the_first_layer_into_the_second_eV": {"r²SCAN": {"electrons": -0.848, "holes": 0.078}, "HSE06": {"electrons": -0.874, "holes": 0.072}, "dielectric-dependent hybrid": {"electrons": -0.974, "holes": -0.083}, "that hybrid with spin–orbit coupling": {"electrons": -0.793, "holes": -0.068}}, "calculated_alignment": "between straddling and staggered, as one barrier is under 0.1 eV", "layers": [{"material": "Sr₀.₅Pb₀.₅HfO₃", "is_an_ordered_model_of_an_alloy": true, "strains_along_the_cell_vectors_in_the_plane_percent": [0.85, 0.85], "principal_strains_in_the_plane_percent": [0.85, 0.85], "strain_along_the_growth_percent": -0.69, "mean_bonds_A": {"Hf–O": 2.091}, "mean_B_O_B_angles_degrees": {"in the plane": 160.0, "across the plane": 157.1}, "electronic_permittivity_r2scan": 4.85, "share_of_exact_exchange": 0.206, "orbitals_of_the_edges_r2scan": {"valence": {"O 2p": 0.775, "Pb 6s": 0.215}, "conduction": {"O 2s": 0.109, "O 2p": 0.117, "Hf 5s": 0.006, "Hf 6s": 0.013, "Hf 5d": 0.092, "Sr 5s": 0.092, "Pb 6p": 0.566}}, "gap_eV": {"r²SCAN": 3.89, "HSE06": 4.508, "dielectric-dependent hybrid": 4.882, "that hybrid with spin–orbit coupling": 4.355}, "structure_before_relaxing_A": {"symbols": ["O", "O", "O", "O", "O", "O", "O", "O", "O", "O", "O", "O", "Hf", "Hf", "Hf", "Hf", "Sr", "Pb", "Sr", "Pb"], "cell": [[5.846, 0.0, 0.0], [0.0, 5.846, 0.0], [0.0, 0.0, 8.156702]], "positions": [[1.31535, 1.60765, -0.203922], [4.23835, 1.31535, 0.203922], [1.60765, 4.53065, -0.203922], [4.53065, 4.23835, 0.203922], [0.292293, 0.0, 2.039176], [2.630707, 2.923, 2.039176], [1.31535, 1.60765, 4.282274], [4.23835, 1.31535, 3.874429], [1.60765, 4.53065, 4.282274], [4.53065, 4.23835, 3.874429], [-0.292293, 0.0, 6.117527], [3.215293, 2.923, 6.117527], [0.0, 0.0, 0.0], [2.923, 2.923, 0.0], [0.0, 0.0, 4.078351], [2.923, 2.923, 4.078351], [2.923, 0.0, 2.039176], [0.0, 2.923, 2.039176], [2.923, 0.0, 6.117527], [0.0, 2.923, 6.117527]]}, "structure_after_relaxing_A": {"symbols": ["O", "O", "O", "O", "O", "O", "O", "O", "O", "O", "O", "O", "Hf", "Hf", "Hf", "Hf", "Sr", "Pb", "Sr", "Pb"], "cell": [[5.846, 0.0, 0.0], [0.0, 5.846, 0.0], [0.0, 0.0, 8.141325]], "positions": [[1.347295, 1.577026, 7.808412], [4.227895, 1.306669, 0.28496], [1.618105, 4.539331, 7.856365], [4.498705, 4.268974, 0.332913], [0.418065, 0.049993, 2.035331], [2.524075, 2.974963, 2.035331], [1.347295, 1.577026, 4.403576], [4.227895, 1.306669, 3.785702], [1.618105, 4.539331, 4.355623], [4.498705, 4.268974, 3.737749], [5.427935, -0.049993, 6.105994], [3.321925, 2.871037, 6.105994], [0.0, 0.0, 0.0], [2.923, 2.923, 0.0], [0.0, 0.0, 4.070663], [2.923, 2.923, 4.070663], [2.946723, -0.114283, 2.035331], [-0.083996, 2.867411, 2.035331], [2.899277, 0.114283, 6.105994], [0.083996, 2.978589, 6.105994]]}}, {"material": "PbZrO₃", "is_an_ordered_model_of_an_alloy": false, "strains_along_the_cell_vectors_in_the_plane_percent": [0.0, 0.0], "principal_strains_in_the_plane_percent": [0.0, 0.0], "strain_along_the_growth_percent": -0.1, "mean_bonds_A": {"Zr–O": 2.107}, "mean_B_O_B_angles_degrees": {"in the plane": 157.4, "across the plane": 157.4}, "electronic_permittivity_r2scan": 5.93, "share_of_exact_exchange": 0.169, "orbitals_of_the_edges_r2scan": {"valence": {"O 2p": 0.764, "Pb 6s": 0.226, "Pb 6p": 0.005}, "conduction": {"O 2s": 0.13, "O 2p": 0.056, "Zr 4s": 0.01, "Zr 5s": 0.012, "Zr 4d": 0.181, "Pb 6p": 0.611}}, "gap_eV": {"r²SCAN": 3.12, "HSE06": 3.706, "dielectric-dependent hybrid": 3.826, "that hybrid with spin–orbit coupling": 3.495}, "structure_before_relaxing_A": {"symbols": ["O", "O", "O", "O", "O", "O", "O", "O", "O", "O", "O", "O", "Zr", "Zr", "Zr", "Zr", "Pb", "Pb", "Pb", "Pb"], "cell": [[5.846, 0.0, 0.0], [0.0, 5.846, 0.0], [0.0, 0.0, 8.267]], "positions": [[1.31535, 1.60765, -0.206687], [4.23835, 1.31535, 0.206687], [1.60765, 4.53065, -0.206687], [4.53065, 4.23835, 0.206687], [0.292283, 0.0, 2.06675], [2.630717, 2.923, 2.06675], [1.31535, 1.60765, 4.340187], [4.23835, 1.31535, 3.926813], [1.60765, 4.53065, 4.340187], [4.53065, 4.23835, 3.926813], [-0.292283, 0.0, 6.20025], [3.215283, 2.923, 6.20025], [0.0, 0.0, 0.0], [2.923, 2.923, 0.0], [0.0, 0.0, 4.1335], [2.923, 2.923, 4.1335], [2.923, 0.0, 2.06675], [0.0, 2.923, 2.06675], [2.923, 0.0, 6.20025], [0.0, 2.923, 6.20025]]}, "structure_after_relaxing_A": {"symbols": ["O", "O", "O", "O", "O", "O", "O", "O", "O", "O", "O", "O", "Zr", "Zr", "Zr", "Zr", "Pb", "Pb", "Pb", "Pb"], "cell": [[5.846, 0.0, 0.0], [0.0, 5.846, 0.0], [0.0, 0.0, 8.258414]], "positions": [[1.268742, 1.652184, 7.945999], [4.191742, 1.270816, 0.312415], [1.654258, 4.575184, 7.945999], [4.577258, 4.193816, 0.312415], [0.409885, 0.046191, 2.064603], [2.513115, 2.969191, 2.064603], [1.268742, 1.652184, 4.441622], [4.191742, 1.270816, 3.816792], [1.654258, 4.575184, 4.441622], [4.577258, 4.193816, 3.816792], [5.436115, -0.046191, 6.19381], [3.332885, 2.876809, 6.19381], [0.0, -0.0, 0.0], [2.923, 2.923, 0.0], [0.0, -0.0, 4.129207], [2.923, 2.923, 4.129207], [2.966443, -0.073087, 2.064603], [-0.043443, 2.849913, 2.064603], [2.879557, 0.073087, 6.19381], [0.043443, 2.996087, 6.19381]]}}], "superlattice": {"thicknesses_A": {"PbZrO₃": 22.7, "Sr₀.₅Pb₀.₅HfO₃": 26.5}, "atoms_held": [1, 3, 6, 8, 11, 14, 17, 20, 23, 26, 29, 31, 34, 36, 39, 42, 45, 48, 51, 53, 56, 59, 63, 66, 70, 73, 76, 79, 82, 85, 89, 92, 95, 98, 102, 105, 108, 111, 115, 118], "structure_before_relaxing_A": {"symbols": ["O", "O", "O", "O", "O", "O", "O", "O", "O", "O", "O", "O", "O", "O", "O", "O", "O", "O", "O", "O", "O", "O", "O", "O", "O", "O", "O", "O", "O", "O", "O", "O", "O", "Zr", "Zr", "Zr", "Zr", "Zr", "Zr", "Zr", "Zr", "Zr", "Zr", "Zr", "Pb", "Pb", "Pb", "Pb", "Pb", "Pb", "Pb", "Pb", "Pb", "Pb", "Pb", "O", "O", "O", "O", "O", "O", "O", "O", "O", "O", "O", "O", "O", "O", "O", "O", "O", "O", "O", "O", "O", "O", "O", "O", "O", "O", "O", "O", "O", "O", "O", "O", "O", "O", "O", "O", "O", "O", "O", "Hf", "Hf", "Hf", "Hf", "Hf", "Hf", "Hf", "Hf", "Hf", "Hf", "Hf", "Hf", "Hf", "Sr", "Sr", "Sr", "Pb", "Pb", "Pb", "Sr", "Sr", "Sr", "Sr", "Pb", "Pb", "Pb"], "cell": [[5.846, 0.0, 0.0], [0.0, 5.846, 0.0], [0.0, 0.0, 49.169945]], "positions": [[1.268742, 1.652184, 48.85753], [1.268742, 1.652184, 7.945999], [1.268742, 1.652184, 16.204413], [4.191742, 1.270816, 8.570829], [4.191742, 1.270816, 16.829243], [1.654258, 4.575184, 48.85753], [1.654258, 4.575184, 7.945999], [1.654258, 4.575184, 16.204413], [4.577258, 4.193816, 8.570829], [4.577258, 4.193816, 16.829243], [0.409885, 0.046191, 2.064603], [0.409885, 0.046191, 10.323017], [0.409885, 0.046191, 18.581431], [2.513115, 2.969191, 2.064603], [2.513115, 2.969191, 10.323017], [2.513115, 2.969191, 18.581431], [1.268742, 1.652184, 4.441622], [1.268742, 1.652184, 12.700036], [1.268742, 1.652184, 20.95845], [4.191742, 1.270816, 3.816792], [4.191742, 1.270816, 12.075206], [4.191742, 1.270816, 20.33362], [1.654258, 4.575184, 4.441622], [1.654258, 4.575184, 12.700036], [1.654258, 4.575184, 20.95845], [4.577258, 4.193816, 3.816792], [4.577258, 4.193816, 12.075206], [4.577258, 4.193816, 20.33362], [5.436115, 5.799809, 6.19381], [5.436115, 5.799809, 14.452224], [3.332885, 2.876809, 6.19381], [3.332885, 2.876809, 14.452224], [3.332885, 2.876809, 22.710638], [-0.0, -0.0, 0.0], [-0.0, -0.0, 8.258414], [-0.0, -0.0, 16.516828], [2.923, 2.923, 8.258414], [2.923, 2.923, 16.516828], [-0.0, -0.0, 4.129207], [-0.0, -0.0, 12.387621], [-0.0, -0.0, 20.646035], [2.923, 2.923, 4.129207], [2.923, 2.923, 12.387621], [2.923, 2.923, 20.646035], [2.966443, 5.772913, 2.064603], [2.966443, 5.772913, 10.323017], [2.966443, 5.772913, 18.581431], [5.802557, 2.849913, 2.064603], [5.802557, 2.849913, 10.323017], [5.802557, 2.849913, 18.581431], [2.879557, 0.073087, 6.19381], [2.879557, 0.073087, 14.452224], [0.043443, 2.996087, 6.19381], [0.043443, 2.996087, 14.452224], [0.043443, 2.996087, 22.710638], [1.347295, 1.577026, 24.413057], [1.347295, 1.577026, 32.554382], [1.347295, 1.577026, 40.695707], [4.227895, 1.306669, 25.03093], [4.227895, 1.306669, 33.172255], [4.227895, 1.306669, 41.31358], [4.227895, 1.306669, 0.28496], [1.618105, 4.539331, 24.46101], [1.618105, 4.539331, 32.602335], [1.618105, 4.539331, 40.74366], [4.498705, 4.268974, 25.078883], [4.498705, 4.268974, 33.220208], [4.498705, 4.268974, 41.361533], [4.498705, 4.268974, 0.332913], [0.418065, 0.049993, 26.781301], [0.418065, 0.049993, 34.922626], [0.418065, 0.049993, 43.063951], [2.524075, 2.974963, 26.781301], [2.524075, 2.974963, 34.922626], [2.524075, 2.974963, 43.063951], [1.347295, 1.577026, 29.149546], [1.347295, 1.577026, 37.290871], [1.347295, 1.577026, 45.432196], [4.227895, 1.306669, 28.531672], [4.227895, 1.306669, 36.672997], [4.227895, 1.306669, 44.814322], [1.618105, 4.539331, 29.101593], [1.618105, 4.539331, 37.242918], [1.618105, 4.539331, 45.384243], [4.498705, 4.268974, 28.483719], [4.498705, 4.268974, 36.625044], [4.498705, 4.268974, 44.766369], [5.427935, 5.796007, 22.710639], [5.427935, 5.796007, 30.851964], [5.427935, 5.796007, 38.993289], [5.427935, 5.796007, 47.134614], [3.321925, 2.871037, 30.851964], [3.321925, 2.871037, 38.993289], [3.321925, 2.871037, 47.134614], [-0.0, -0.0, 24.74597], [-0.0, -0.0, 32.887295], [-0.0, -0.0, 41.02862], [2.923, 2.923, 24.74597], [2.923, 2.923, 32.887295], [2.923, 2.923, 41.02862], [2.923, 2.923, -0.0], [-0.0, -0.0, 28.816633], [-0.0, -0.0, 36.957958], [-0.0, -0.0, 45.099283], [2.923, 2.923, 28.816633], [2.923, 2.923, 36.957958], [2.923, 2.923, 45.099283], [2.946723, 5.731717, 26.781301], [2.946723, 5.731717, 34.922626], [2.946723, 5.731717, 43.063951], [5.762004, 2.867411, 26.781301], [5.762004, 2.867411, 34.922626], [5.762004, 2.867411, 43.063951], [2.899277, 0.114283, 22.710639], [2.899277, 0.114283, 30.851964], [2.899277, 0.114283, 38.993289], [2.899277, 0.114283, 47.134614], [0.083996, 2.978589, 30.851964], [0.083996, 2.978589, 38.993289], [0.083996, 2.978589, 47.134614]]}, "structure_after_relaxing_A": {"symbols": ["O", "O", "O", "O", "O", "O", "O", "O", "O", "O", "O", "O", "O", "O", "O", "O", "O", "O", "O", "O", "O", "O", "O", "O", "O", "O", "O", "O", "O", "O", "O", "O", "O", "Zr", "Zr", "Zr", "Zr", "Zr", "Zr", "Zr", "Zr", "Zr", "Zr", "Zr", "Pb", "Pb", "Pb", "Pb", "Pb", "Pb", "Pb", "Pb", "Pb", "Pb", "Pb", "O", "O", "O", "O", "O", "O", "O", "O", "O", "O", "O", "O", "O", "O", "O", "O", "O", "O", "O", "O", "O", "O", "O", "O", "O", "O", "O", "O", "O", "O", "O", "O", "O", "O", "O", "O", "O", "O", "O", "Hf", "Hf", "Hf", "Hf", "Hf", "Hf", "Hf", "Hf", "Hf", "Hf", "Hf", "Hf", "Hf", "Sr", "Sr", "Sr", "Pb", "Pb", "Pb", "Sr", "Sr", "Sr", "Sr", "Pb", "Pb", "Pb"], "cell": [[5.846, 0.0, 0.0], [0.0, 5.846, 0.0], [0.0, 0.0, 49.169945]], "positions": [[1.313622, 1.612285, 48.868602], [1.268742, 1.652184, 7.945999], [1.267183, 1.651377, 16.198863], [4.191742, 1.270816, 8.570829], [4.199862, 1.274789, 16.808502], [1.645256, 4.554774, 48.883428], [1.654258, 4.575184, 7.945999], [1.645739, 4.565403, 16.220486], [4.577258, 4.193816, 8.570829], [4.584131, 4.188358, 16.807346], [0.351553, 0.185403, 2.065611], [0.409885, 0.046191, 10.323017], [0.367341, 0.166559, 18.587445], [2.513097, 2.786252, 2.05845], [2.513115, 2.969191, 10.323017], [2.51711, 2.781749, 18.579401], [1.245227, 1.665924, 4.418999], [1.268742, 1.652184, 12.700036], [1.29049, 1.636293, 20.964969], [4.189604, 1.275797, 3.821281], [4.191742, 1.270816, 12.075206], [4.184203, 1.260282, 20.375216], [1.63389, 4.563007, 4.414348], [1.654258, 4.575184, 12.700036], [1.682021, 4.601581, 20.941837], [4.558477, 4.206766, 3.864652], [4.577258, 4.193816, 12.075206], [4.580624, 4.197055, 20.394274], [5.431454, 5.930041, 6.194926], [5.436115, 5.799809, 14.452224], [3.297224, 2.780121, 6.186967], [3.332885, 2.876809, 14.452224], [3.286793, 2.801912, 22.697963], [0.013118, -0.073413, 0.000341], [0.0, 0.0, 8.258414], [-0.000966, -0.016357, 16.507688], [2.923, 2.923, 8.258414], [2.93601, 2.951806, 16.513018], [0.000116, -0.041082, 4.142129], [0.0, 0.0, 12.387621], [0.014962, -0.054775, 20.650841], [2.934452, 2.960309, 4.120574], [2.923, 2.923, 12.387621], [2.928539, 2.964694, 20.652828], [3.001237, 5.967725, 2.038184], [2.966443, 5.772913, 10.323017], [2.980069, 5.97696, 18.604375], [5.875237, 2.67688, 2.073997], [5.802557, 2.849913, 10.323017], [5.852911, 2.729914, 18.572039], [2.907427, 0.147699, 6.189618], [2.879557, 0.073087, 14.452224], [0.060425, 2.879268, 6.178176], [0.043443, 2.996087, 14.452224], [0.042109, 2.725239, 22.710887], [1.383584, 1.569358, 24.439365], [1.347295, 1.577026, 32.554382], [1.349346, 1.582913, 40.692859], [4.314341, 1.416694, 25.070262], [4.227895, 1.306669, 33.172255], [4.257323, 1.344554, 41.325661], [4.204527, 1.29758, 0.28204], [1.611596, 4.560644, 24.471713], [1.618105, 4.539331, 32.602335], [1.60808, 4.544059, 40.745077], [4.414255, 4.385836, 25.017918], [4.498705, 4.268974, 33.220208], [4.460861, 4.315985, 41.347399], [4.512777, 4.243041, 0.252233], [0.41521, 0.175349, 26.777968], [0.418065, 0.049993, 34.922626], [0.419101, 0.149018, 43.059561], [2.535446, 2.954054, 26.776146], [2.524075, 2.974963, 34.922626], [2.522612, 2.959565, 43.062008], [1.387951, 1.557059, 29.137677], [1.347295, 1.577026, 37.290871], [1.368441, 1.572297, 45.397794], [4.314429, 1.417849, 28.484803], [4.227895, 1.306669, 36.672997], [4.288347, 1.376186, 44.772962], [1.579711, 4.531245, 29.09043], [1.618105, 4.539331, 37.242918], [1.630402, 4.562143, 45.359385], [4.397965, 4.393949, 28.525252], [4.498705, 4.268974, 36.625044], [4.447469, 4.339843, 44.809834], [5.44836, 6.021596, 22.708397], [5.432688, 5.964328, 30.847165], [5.427935, 5.796007, 38.993289], [5.449657, 6.01412, 47.123833], [3.302771, 2.855022, 30.850068], [3.321925, 2.871037, 38.993289], [3.275262, 2.800878, 47.140832], [0.008999, -0.044511, 24.742925], [0.0, 0.0, 32.887295], [-0.003087, -0.020852, 41.017479], [2.918604, 2.957572, 24.74836], [2.923, 2.923, 32.887295], [2.925898, 2.935801, 41.03137], [2.92826, 2.952629, 0.002797], [-0.001812, -0.039547, 28.819405], [0.0, 0.0, 36.957958], [0.012421, -0.052593, 45.086093], [2.923429, 2.950381, 28.809392], [2.923, 2.923, 36.957958], [2.924858, 2.936211, 45.093413], [2.95257, 5.789902, 26.772465], [2.946723, 5.731717, 34.922626], [2.95444, 5.749373, 43.068041], [5.760739, 2.665072, 26.770469], [5.762004, 2.867411, 34.922626], [5.776303, 2.697444, 43.065348], [2.907046, 0.142932, 22.712712], [2.895749, 0.089237, 30.844465], [2.899277, 0.114283, 38.993289], [2.910243, 0.12094, 47.130522], [0.075641, 2.789313, 30.833691], [0.083996, 2.978589, 38.993289], [0.053023, 2.713607, 47.129413]]}}, "run_times": ["r²SCAN relaxation of a strained layer in the DFT code, 4 runs (20 atoms): 27 to 102 s each on 16 vCPUs (AMD EPYC, Intel Xeon).", "r²SCAN bands and permittivity of a strained layer in the DFT code, 2 runs (20 atoms): 106 to 269 s each on 16 vCPUs (Intel Xeon).", "r²SCAN, HSE06, dielectric-dependent hybrid and spin–orbit levels of a strained layer in the DFT code, 2 runs (20 atoms): 105 to 544 s each on 16 vCPUs (AMD EPYC, Intel Xeon).", "r²SCAN relaxation of the superlattice (120 atoms): 514 s on 16 vCPUs (Intel Xeon)."]}